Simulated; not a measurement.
{"formula": "Rb2PdBr3F", "space_group": "Amm2", "property": "electric field gradients and quadrupole couplings", "method": {"name": "r²SCAN+rVV10", "program": "dft", "known_error": "In our tests on 74 crystals, 83 quadrupole couplings of various elements lay typically 10% from the measured ones, and within 25% four times in five, though small ones can be far off."}, "notes": ["The gradients are for atoms at rest. Vzz is the tensor's principal value of largest size. A coupling is the size of eQVzz/h, for the isotope's tabulated quadrupole moment Q (Stone, IAEA, INDC(NDS)-0833, 2021). A site's number counts its element's sites in the structure's order.", "The remaining notes are on the crystal's structure and ground state.", "In our tests on compounds of Rh, Ir, Pd, Pt or Au with oxygen or a halogen, the gap in r²SCAN+rVV10 was typically 30 to 50% narrower than HSE06's, which may itself be too wide."], "structure": {"cell": {"a": 4.163, "b": 9.128, "c": 11.007}, "sites": [["Rb", "4d", 0, 0.2057, 0], ["Pd", "2b", 0.5, 0, 0.2457], ["Br", "2b", 0.5, 0, 0.4632], ["Br", "4e", 0.5, 0.2309, 0.7448], ["F", "2b", 0.5, 0, 0.0594]], "relaxed_in": "r²SCAN+rVV10", "starting_structure": "a calculated one, made by putting other elements into a structure from the Materials Project or the Crystallography Open Database and relaxing it with the learned potential PET-OMat"}, "values": {"sites": {"Rb": {"Vzz_1e21_V_per_m2": 2.69, "asymmetry": 0.56, "isotope": "87Rb", "quadrupole_coupling_size_MHz": 8.68, "highest_NQR_line_MHz": 4.56}, "Pd": {"Vzz_1e21_V_per_m2": null}, "Br1": {"Vzz_1e21_V_per_m2": 43.9, "asymmetry": 0.1, "Vzz_axis": "along c (towards a neighbouring Pd)", "isotope": "79Br", "quadrupole_coupling_size_MHz": 328, "highest_NQR_line_MHz": 164}, "Br2": {"Vzz_1e21_V_per_m2": 36.7, "asymmetry": 0.02, "Vzz_axis": "along b (towards a neighbouring Pd)", "isotope": "79Br", "quadrupole_coupling_size_MHz": 274, "highest_NQR_line_MHz": 137}, "F": {"Vzz_1e21_V_per_m2": 12.0, "asymmetry": 0.17}}}, "ground_state": {"method": "r²SCAN+rVV10", "program": "dft", "energy_above_hull_meV_per_atom": 11, "magnetic_order": "none"}, "notes_on_the_results": {"notes": ["In 10²¹ V/m², Vzz comes out as −18.7 (asymmetry 0.26) at Pd. That isn't given as a value, since it's what is left of large parts that cancel, on which our codes have disagreed.", "By Löwdin's projections, Br1's p orbital along the axis of Vzz holds 1.55 electrons, and the two across it 1.95 each on average; Br2's p orbital along the axis of Vzz holds 1.62 electrons, and the two across it 1.95 each on average. These counts move charge from anions to cations, so they compare only between sites with like neighbours, and to about 0.03 electron. In our tests such counts followed large changes of a gradient, but not always those of about 10%."]}, "run_times": {"this_property": ["r²SCAN+rVV10 single point with electric field gradients (7 atoms, 192 k-points): 19 s on 4 vCPUs (Intel Xeon).", "r²SCAN+rVV10 single point (7 atoms, 192 k-points): 23 s on 4 vCPUs (Intel Xeon).", "Together these used 2.8 vCPU-minutes."]}}